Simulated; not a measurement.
{"formula": "Mg3AgIn", "space_group": "Pm-3m", "property": "electric field gradients and quadrupole couplings", "method": {"name": "r²SCAN", "program": "dft", "known_error": "In our tests on 74 crystals, 83 quadrupole couplings of various elements lay typically 10% from the measured ones, and within 25% four times in five, though small ones can be far off."}, "notes": ["The gradients are for atoms at rest. Vzz is the tensor's principal value of largest size. A coupling is the size of eQVzz/h, for the isotope's tabulated quadrupole moment Q (Stone, IAEA, INDC(NDS)-0833, 2021). A site's number counts its element's sites in the structure's order.", "Spin–orbit coupling is left out, which can move the gradients at and beside In. In our tests it moved some heavy elements' by next to nothing, and Bi's in Bi₂Se₃ by over half."], "caution": "Some of these results are doubtful; see the notes after them.", "structure": {"cell": {"a": 6.812}, "sites": [["Mg", "1a", 0, 0, 0], ["Mg", "8g", 0.2697, 0.2697, 0.2697], ["Ag", "3c", 0, 0.5, 0.5], ["In", "3d", 0.5, 0, 0]], "relaxed_in": "r²SCAN", "starting_structure": "a calculated one from the Alexandria database"}, "values": {"sites": {"Mg1": {"Vzz_1e21_V_per_m2": 0.0}, "Mg2": {"Vzz_1e21_V_per_m2": 0.89, "asymmetry": 0.0, "isotope": "25Mg", "quadrupole_coupling_size_MHz": 4.26, "highest_NQR_line_MHz": 1.28}, "Ag": {"Vzz_1e21_V_per_m2": -5.1, "asymmetry": 0.0}, "In": {"Vzz_1e21_V_per_m2": -5.49, "asymmetry": 0.0, "Vzz_axis": "along ⟨100⟩", "isotope": "115In", "quadrupole_coupling_size_MHz": 103, "highest_NQR_line_MHz": 17.1}}}, "ground_state": {"method": "r²SCAN", "program": "dft", "energy_above_hull_meV_per_atom": 44, "magnetic_order": "none"}, "notes_on_the_results": {"notes": ["At In, a coarser mesh of k-points changes the gradient by 8%.", "Among the atoms of In, Vzz lies along 3 different directions.", "By Löwdin's projections, In's p orbital along the axis of Vzz holds 1.32 electrons, and the two across it 1.16 each on average. These counts move charge from anions to cations, so they compare only between sites with like neighbours, and to about 0.03 electron. In our tests an imbalance of under 0.2 electron followed the gradient poorly.", "At Mg2 and Ag, a coarser mesh of k-points may change the gradient by up to a quarter, or by 0.04 × 10²¹ V/m² where it is small."]}, "run_times": {"this_property": ["r²SCAN single point with electric field gradients (15 atoms, 686 k-points): 9 s on 16 vCPUs (AMD EPYC).", "r²SCAN single point with electric field gradients (15 atoms, 250 k-points): 24 s on 4 vCPUs (Intel Xeon).", "r²SCAN single point (15 atoms, 250 k-points): 20 s on 4 vCPUs (AMD EPYC).", "Together these used 5.3 vCPU-minutes."]}}